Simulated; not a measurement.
{"formula": "NiB4O7", "space_group": "Cmcm", "property": "quasiparticle band gap", "method": {"name": "G₀W₀ from r²SCAN, without phonons or spin–orbit coupling, but for the values that name the coupling", "program": "VASP 6.6.1", "known_error": "In our tests on 16 magnetic insulators of 3d metals, G₀W₀ from r²SCAN missed the measured gap, mostly an optical one, by 0.35 eV on average and by 1.1 at worst, and was usually too narrow."}, "notes": ["The d orbitals of Ni are filled as in the ground state, but neither r²SCAN nor G₀W₀ has a U.", "Whether the gap is direct is judged in the zone of the magnetic cell, which is twice as large as the crystal's primitive cell and folds its bands.", "In our tests from r²SCAN on three crystals with straight Ni–O–Ni or Ni–F–Ni links, finding the basis's effect with parallel spins left the gap 0.2 to 0.35 eV too narrow.", "Excitations within a partly filled d shell can absorb light far below this gap.", "VASP gives the quasiparticle levels, in the ground state's magnetic order, and our own scripts extrapolate them in k-points and basis and interpolate them between k-points.", "The remaining notes are on the crystal's structure and ground state.", "r²SCAN+U can choose the wrong magnetic order, or give one to a crystal that really has none."], "caution": "Some of these results are doubtful; see the notes after them.", "values": {"band_gap_eV": 5.38, "gap_type": "indirect, but nearly direct", "least_direct_gap_eV": 5.42, "numerical_error_eV": 0.2, "band_gap_with_spin_orbit_eV": 5.38, "band_gap_in_r²SCAN_eV": 2.47, "quasiparticle_weight_at_valence_top": 0.74, "quasiparticle_weight_at_conduction_bottom": 0.73}, "structure": {"cell": {"a": 10.855, "b": 6.361, "c": 5.181}, "sites": [["Ni", "4c", 0, 0.2431, 0.25], ["B", "8e", 0.2017, 0, 0], ["B", "8g", 0.1159, 0.6847, 0.25], ["O", "4c", 0, 0.5675, 0.25], ["O", "8g", 0.2221, 0.5227, 0.25], ["O", "16h", 0.1266, 0.1859, 0.5229]], "relaxed_in": "r²SCAN+U (U = 2.4 eV on Ni)", "starting_structure": "a calculated one from the Materials Project"}, "ground_state": {"method": "r²SCAN+U", "program": "our DFT code", "energy_above_hull_meV_per_atom": 5, "band_gap_eV": 3.62, "magnetic_order": "antiferromagnetic"}, "notes_on_the_results": {"notes": ["Other k-points, in another valley or along a flat band, lie so near an edge in energy that whether the gap is direct is too close to tell.", "By their charge within the atoms' spheres, at the nearest k-points that were calculated, the states at the top are 71% Ni d and 21% O p, and those at the bottom 79% Ni d. In these runs r²SCAN's own gap is 2.47 eV, and these two states lie 2.51 eV apart in it. The electrons' permittivity ε∞, in the RPA on r²SCAN's orbitals, is 3.2 on the finest mesh. The quasiparticles' weights Z are 0.74 at the top and 0.73 at the bottom.", "Convergence: meshes of 2 and 8 k-points, with the screening and the empty bands cut off at 100 eV, put the two edge states 6.04 eV apart. Extrapolating the mesh changes that by 0.00 eV, and extrapolating the basis by −0.66 eV. These steps are numerical, and only their sum is G₀W₀'s gap. The basis's effect was found on a coarse mesh, in the chemical cell with parallel spins, with cutoffs of up to 330 eV, and carried to these states by a fit on their orbitals. The gap's numerical error is about ±0.20 eV, mostly from the basis.", "With spin–orbit coupling and the spins along c, the gap is 5.38 eV. The shifts are those of like states in self-consistent r²SCAN+U, at the edges' k-points and others near them in energy. That run has a U of 4 eV, starts from the collinear filling of the d orbitals, and tries no other.", "The remaining notes are on the crystal's structure and ground state.", "The crystal lies 5 meV per atom above another structure of this formula, one from OQMD in space group P6_522."]}, "run_times": {"this_property": ["VASP, G₀W₀@r²SCAN quasiparticle energies with ground states in r²SCAN+U and r²SCAN, 2 runs (2 k-points, 100 eV screening cutoff, spin-polarised): 3.2 min (24 atoms, 480 bands) and 13 min (48 atoms, 960 bands) on 16 vCPUs (AMD EPYC).", "VASP, G₀W₀@r²SCAN quasiparticle energies with ground states in r²SCAN+U and r²SCAN, 3 runs (spin-polarised): from 35 min (24 atoms, 2 k-points, 1,760 bands, 260 eV screening cutoff) to 1.7 h (48 atoms, 2×2×2 k-mesh, 960 bands, 100 eV screening cutoff) on 32 vCPUs (AMD EPYC), summing to 2.9 h.", "VASP, r²SCAN+U band energies with and without spin–orbit coupling, including ground states in r²SCAN+U and r²SCAN (48 atoms, 1 k-point, spin-polarised): 45 min on 16 vCPUs (AMD EPYC).", "Together these used 111 vCPU-hours."]}}